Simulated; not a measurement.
{"formula": "Ba3LaInSe6", "space_group": "R-3c", "property": "spin–orbit splittings at the band edges", "method": {"name": "r²SCAN with spin–orbit coupling", "program": "dft", "known_error": "In our tests on 11 semiconductors with no atom heavier than tellurium, r²SCAN's split-off energies were typically 5% under the measured ones (in Carrier and Wei, arXiv:cond-mat/0403409), while its gaps are usually too narrow, and its spin splittings have had only one test against measurement (Sakano et al., arXiv:1205.3005)."}, "notes": ["The bands, and so the gap, were made self-consistent with spin–orbit coupling, with no atom moved.", "The crystal has an inversion, which with time reversal keeps every level twofold, so no band's spins are split.", "Coordinates of k are in the reciprocal axes of the conventional cell.", "The remaining notes are on the crystal's structure and ground state.", "The gap in r²SCAN+rVV10 is typically 20 to 30% too narrow, by our tests."], "structure": {"cell": {"a": 12.593, "c": 14.663}, "sites": [["Ba", "18e", 0.3829, 0, 0.25], ["La", "6a", 0, 0, 0.25], ["In", "6b", 0, 0, 0], ["Se", "36f", 0.0302, 0.1902, 0.3872]], "relaxed_in": "r²SCAN+rVV10", "starting_structure": "a guess, made by putting other elements into another crystal's structure, and relaxing or resizing it with learned potentials"}, "values": {"r²SCAN_gap_without_the_coupling_eV": 2.07, "r²SCAN_gap_with_the_coupling_eV": 2.04, "valence_top_at": "near k = (0, 0, 0.78)", "conduction_bottom_at": "Γ", "valence_spin_splitting_meV": 0, "valence_spin_splitting_coefficient_α_eV_Å": 0, "conduction_spin_splitting_meV": 0, "conduction_spin_splitting_coefficient_α_eV_Å": 0}, "ground_state": {"method": "r²SCAN+rVV10", "program": "dft", "energy_above_hull_meV_per_atom": 0, "magnetic_order": "none"}, "notes_on_the_results": {"notes": ["Without the coupling, neither edge is a threefold level that lies clear of the other bands, so no split-off energy is given."]}, "run_times": {"this_property": ["r²SCAN single point, 2 runs (22 atoms): 17 s (3×3×3 k-mesh) and 29 s (54 k-points) on 4 vCPUs (AMD EPYC).", "r²SCAN single point with band energies (22 atoms, 3×3×3 k-mesh, bands at 28 k-points): 18 s on 16 vCPUs (AMD EPYC).", "r²SCAN single point with band energies (22 atoms, 3×3×3 k-mesh, bands at 9 k-points): 34 s on 4 vCPUs (Intel Xeon).", "r²SCAN+SOC single point with band energies (22 atoms, 3×3×3 k-mesh, with a search for the band edges over many further k-points): 43 s on 16 vCPUs (AMD EPYC).", "Together these used 22 vCPU-minutes."]}}